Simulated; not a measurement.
{"step": "Si–H + HCl → Si–Cl + H₂", "site": "a dangling bond on Si, backed by three O", "place": "4.3 Å into the amorphous SiO₂ from interface 2, Si(110) under SiO₂", "stack": "SiO₂ on Si(110)", "series": ["a molecule that takes the H off one passivated site (at H127, a dangling bond on Si, backed by three O) in a stack of SiO₂ on Si(110), by the molecule", "the step X–H + HCl → X–Cl + H₂ (X is the site's own atom), at the dangling bonds in a stack of SiO₂ on Si(110)", "X–H + HCl → X–Cl + H₂ (X is the site's own atom), at the dangling bond that H127 leaves in a stack of SiO₂ on Si(110), and in stacks of the same bonding, by the channel's share of Ge"], "model": "The clean cell has 231 atoms and is 10.9 × 11.5 Å in the plane. It repeats 19 Å of Si and 12 Å of amorphous SiO₂, with no vacuum. In the plane the Si has r²SCAN's lattice constant (a = 5.444 Å). The film is one small, fully bonded network of about 2.3 g/cm³, which stands in for the glass. The channel's atoms with one, two and three bonds to O number 10, 1 and 0 at interface 1, and 10, 0 and 0 at interface 2. The cell is one of 48 networks that were annealed by switching bonds under a model of springs, with six H atoms on chosen sorts of site. The learned potential PET-MAD relaxed the lowest, and r²SCAN chose among eight for a low energy, a clean gap, a small field in the channel and a usual density. The cell was aged until 47 anneals and pushes with PET-MAD proposed nothing that r²SCAN put 0.01 eV lower. r²SCAN then relaxed its atoms and its period. A real interface has many local structures, and this is only one.", "method": "Plane-wave PAW DFT in our DFT code, with waves that fade out about a cutoff of 510 eV and end at 561, the one k-point (¼, ¼, ¼) and 0.01 eV of Gaussian smearing. A model of springs sketched routes for this step, with its possible partners and the sides from which they meet. A learned potential followed those, and proposed 3 routes. The meta-GGA r²SCAN took a single point at each one's top, and relaxed the ends of the lowest 2, with all atoms free in a fixed lattice. It ran a climbing-image nudged elastic band of five inner images on 1 of them. The screened hybrid HSE06 then relaxed that route's ends and band again. The values in the double range-separated hybrid HISS are single points on HSE06's structures. The values in r²SCAN+rVV10 and the GGA RPBE are single points on r²SCAN's structures. The periodic images of each stage's fitted dipole are removed by this study's own model of layered dielectrics. Every functional's start, top and end were solved with a search for lower electronic states. This is one step at one site of one model, and another mechanism can be lower. The energies have no vibrations, tunnelling or temperature.", "known_errors": "Against 10 measured activation energies of H₂'s reaction with dangling bonds and of the H's loss, with zero-point terms, HSE06 was 0.35 eV off on average (16% of their size). That missed our marks, but beat predicting no change between like cases. The others' mean misses were: HISS 0.36 eV (17%), r²SCAN 0.39 eV (18%). At the Si and Ge of a channel, its barriers counted from H₂ in the gas were on average 0.33 eV too low (21%), and its energies to free an H atom 0.48 eV too high (18%). Some of the measured barriers count from H₂ dissolved in the oxide, which could move that first error by 0.1 eV (6%) either way. Those are all in Si, SiGe, SiC or SiO₂, and no other material's, passivant's or step's energy was checked. In 162 cases drawn at random, a wider search from another seed found a top over 0.1 eV lower in r²SCAN for 11, by up to 1.05 eV (65% of its barrier). In 124 cases, VASP's r²SCAN barrier on the same structures differed by 0.01 eV on average (0.9%). A site alone was relaxed once from the clean stack's structure, with no search for lower forms. ", "notes": ["In r²SCAN another route's start, with the reactants placed otherwise, lies 0.51 eV under this one's, so the barrier from there is that much higher."], "conventions": "The reaction energy is the end's less the start's. Each is this route's own local minimum, with the reactants or the products side by side, and their lowest form can lie well under it. Atoms keep their numbers in the clean stack, but for added ones and the site's own H, which follow those, and z runs across the layers. Each near atom is given in one periodic image, so a bond may cross the cell's edge. An IAO charge is an atom's charge in our DFT code's intrinsic atomic orbitals.", "bonds_in_HSE06": {"broken": ["Si126–H232", "Cl233–H234"], "formed": ["Si126–Cl233", "H232–H234"]}, "barrier_eV": {"HSE06": 1.04, "HISS": 1.2, "r²SCAN": 1.0, "r²SCAN+rVV10": 1.0, "RPBE": 0.89}, "reverse_barrier_eV": {"HSE06": 2.56, "HISS": 2.71, "r²SCAN": 2.51, "r²SCAN+rVV10": 2.5, "RPBE": 2.49}, "reaction_energy_eV": {"HSE06": -1.52, "HISS": -1.5, "r²SCAN": -1.51, "r²SCAN+rVV10": -1.49, "RPBE": -1.59}, "eV over the neutral passivated site alone and HCl in the gas": {"start": {"HSE06": 1.27, "HISS": 1.15, "r²SCAN": 0.98, "r²SCAN+rVV10": 0.68, "RPBE": 1.97}, "top": {"HSE06": 2.32, "HISS": 2.35, "r²SCAN": 1.98, "r²SCAN+rVV10": 1.68, "RPBE": 2.87}, "end": {"HSE06": -0.24, "HISS": -0.36, "r²SCAN": -0.53, "r²SCAN+rVV10": -0.81, "RPBE": 0.38}}, "eV over the neutral passivated site alone and H₂ in the gas": {"start": {"HSE06": 1.67, "HISS": 1.63, "r²SCAN": 1.61, "r²SCAN+rVV10": 1.5, "RPBE": 1.98}, "top": {"HSE06": 2.72, "HISS": 2.83, "r²SCAN": 2.62, "r²SCAN+rVV10": 2.5, "RPBE": 2.87}, "end": {"HSE06": 0.16, "HISS": 0.12, "r²SCAN": 0.11, "r²SCAN+rVV10": 0.01, "RPBE": 0.38}}, "reaction_energy_between_the_separated_parts_eV": {"HSE06": -0.4, "HISS": -0.48, "r²SCAN": -0.63, "r²SCAN+rVV10": -0.82, "RPBE": 0.0}, "agreement_of_the_functionals": {"spread_of_the_barrier": "0.31 eV, or 30% of HSE06's barrier", "all_give_the_reaction_energy_one_sign": true}, "paths": {"HSE06": {"distance_along_it_angstrom": [0.0, 1.76, 3.13, 4.36, 5.64, 6.77, 7.75], "uncorrected_energy_eV": [0.0, 1.04, -0.41, -1.09, -1.31, -1.46, -1.51], "lengths_angstrom": {"Si126–H232": [1.46, 1.63, 2.28, 2.65, 2.9, 3.27, 3.63], "Si126–Cl233": [3.27, 2.51, 2.06, 2.02, 2.01, 2.01, 2.01], "H232–H234": [1.76, 0.95, 0.74, 0.74, 0.74, 0.74, 0.74], "Cl233–H234": [1.28, 1.6, 2.18, 2.42, 2.76, 3.41, 3.86]}}, "r²SCAN": {"distance_along_it_angstrom": [0.0, 1.83, 4.01, 6.92, 7.73, 9.29, 10.89], "uncorrected_energy_eV": [0.0, 1.0, -1.1, -1.5, -1.48, -1.49, -1.51], "lengths_angstrom": {"Si126–H232": [1.46, 1.62, 2.63, 3.58, 3.75, 3.12, 3.62], "Si126–Cl233": [3.27, 2.52, 2.02, 2.01, 2.01, 2.01, 2.01], "H232–H234": [1.78, 0.96, 0.74, 0.74, 0.74, 0.75, 0.74], "Cl233–H234": [1.28, 1.59, 2.44, 3.75, 3.71, 4.09, 3.82]}}}, "hydrogen's_vibrations_in_r²SCAN": {"moving_atoms_with_all_others_held": ["H232", "H234"], "harmonic_modes_per_cm": {"start": [317, 445, 802, 974, 2277, 2874], "top": ["578i", 509, 990, 1215, 1614, 2105], "end": [250, 289, 323, 408, 412, 4422]}, "zero_point_energy_to_add_eV": {"barrier": {"H": -0.078, "D": -0.055}, "reverse_barrier": {"H": 0.02, "D": 0.014}, "reaction_energy": {"H": -0.098, "D": -0.07}}}, "rates": {"about": "Estimates as (kT/h) exp(−barrier/kT), with any zero-point term above, and with no entropy or tunnelling. They are for atoms that already lie as at that end, so the supply of a reactant isn't in them. A barrier under 0.15 eV has none, nor has a path with no top between its ends, or an end that is held or that lies over a dip. The isotope ratio is from the harmonic partition functions of the modes above. An error of 0.1 eV is a factor of 18 at 125 °C, and of 6 at 400 °C.", "forward at 125 °C": {"log10_per_second": {"HSE06": 0.7, "HISS": -1.3, "r²SCAN": 1.2, "r²SCAN+rVV10": 1.2, "RPBE": 2.6}, "spread_in_decades": 3.9, "rate_over_that_with_D_for_every_moving_H": 2.5}, "forward at 400 °C": {"log10_per_second": {"HSE06": 5.9, "HISS": 4.7, "r²SCAN": 6.2, "r²SCAN+rVV10": 6.2, "RPBE": 7.1}, "spread_in_decades": 2.4, "rate_over_that_with_D_for_every_moving_H": 2.0}, "reverse at 125 °C": {"log10_per_second": {"HSE06": -19.7, "HISS": -21.6, "r²SCAN": -19.1, "r²SCAN+rVV10": -19.0, "RPBE": -18.9}, "spread_in_decades": 2.7, "rate_over_that_with_D_for_every_moving_H": 1.8}, "reverse at 400 °C": {"log10_per_second": {"HSE06": -6.2, "HISS": -7.3, "r²SCAN": -5.8, "r²SCAN+rVV10": -5.7, "RPBE": -5.6}, "spread_in_decades": 1.7, "rate_over_that_with_D_for_every_moving_H": 1.9}}, "electrons_in_HSE06": {"gap of Si, eV": 1.13, "start": {"iao_charges": {"H232": -0.19, "Cl233": -0.16, "H234": 0.21, "Si126": 1.59}, "localised orbitals over the valence edge of Si": [{"eV": -3.1, "spin": "both", "filling": 1.0, "largest_shares": {"Cl233": 0.49}}, {"eV": -3.04, "spin": "both", "filling": 1.0, "largest_shares": {"Cl233": 0.55}}]}, "top": {"iao_charges": {"H232": -0.07, "Cl233": -0.38, "H234": 0.17, "Si126": 1.67}, "localised orbitals over the valence edge of Si": [{"eV": -2.67, "spin": "both", "filling": 1.0, "largest_shares": {"Cl233": 0.62}}, {"eV": -2.58, "spin": "both", "filling": 1.0, "largest_shares": {"Cl233": 0.3, "H232": 0.12, "H234": 0.07, "O172": 0.06}}]}, "end": {"iao_charges": {"H232": 0.02, "Cl233": -0.28, "H234": -0.02, "Si126": 1.68}}}, "ends_in_HSE06": {"start": [{"atom": "H232", "bonds_angstrom": {"Si126": 1.463}}, {"atom": "Cl233", "bonds_angstrom": {"H234": 1.276}}, {"atom": "H234", "bonds_angstrom": {"Cl233": 1.276}}, {"atom": "Si126", "bonds_angstrom": {"H232": 1.463, "O208": 1.595, "O172": 1.61, "O204": 1.622}, "bond_angles_degrees": [105.5, 106.6, 109.7, 110.4, 111.6, 112.9]}], "end": [{"atom": "H232", "bonds_angstrom": {"H234": 0.743}}, {"atom": "Cl233", "bonds_angstrom": {"Si126": 2.007}}, {"atom": "H234", "bonds_angstrom": {"H232": 0.743}}, {"atom": "Si126", "bonds_angstrom": {"O208": 1.583, "O172": 1.595, "O204": 1.614, "Cl233": 2.007}, "bond_angles_degrees": [105.9, 108.4, 109.5, 109.6, 110.8, 112.4]}]}, "near_atoms_in_HSE06_angstrom": {"start": {"H234": [-0.7, 0.2, -1.01], "H232": [0.31, -0.18, 0.37], "Cl233": [-1.83, -0.23, -1.41], "Si126": [0.25, -1.61, 0.69], "O204": [1.0, -2.48, -0.46], "O164": [1.6, 1.96, 1.2], "O172": [0.99, -1.76, 2.12], "O208": [-1.24, -2.14, 0.89], "O194": [0.6, -1.2, -2.68], "O206": [-1.19, 2.61, -1.42], "O218": [-0.6, 2.0, 2.64], "Si139": [0.68, -2.65, -2.03], "O180": [0.07, 1.22, -3.42], "O190": [2.48, 0.53, -2.71], "Si132": [1.17, 0.05, -3.48], "O162": [-3.31, 1.93, 0.1], "Si141": [-0.5, 2.64, -2.9], "O201": [3.58, 1.73, -0.66], "O212": [3.34, -0.46, 2.15], "Si143": [2.45, -1.7, 2.73], "Si147": [-2.51, -3.11, 0.86], "O215": [-3.7, -2.37, 0.06], "O167": [-4.31, -0.71, -1.97], "Si138": [3.63, 1.55, -2.28], "Si140": [-4.31, -2.24, -1.45], "O199": [3.23, -3.06, 2.34], "O223": [-3.49, 1.19, -3.79], "O211": [-5.16, 0.45, 1.37], "Si152": [4.91, -0.32, 2.53], "Si156": [-4.61, 0.12, -3.32], "O128": [5.02, -2.67, -1.5], "H129": [4.72, -3.57, -1.54]}, "top, those over 0.1 Å from the start": {"H234": [0.0, 0.0, 0.0], "H232": [0.77, -0.12, 0.54], "Cl233": [-1.34, -0.32, -0.8], "O204": [1.03, -2.39, -0.5], "O172": [0.99, -1.66, 2.07], "O208": [-1.11, -2.4, 1.1], "O194": [0.57, -1.25, -2.8], "O215": [-3.57, -2.31, 0.1], "O167": [-4.03, -0.62, -1.97], "Si140": [-4.16, -2.13, -1.41], "O128": [5.15, -2.45, -1.44], "H129": [4.82, -3.33, -1.62]}, "end, those over 0.1 Å from the start": {"H234": [3.31, -0.76, -0.27], "H232": [3.64, -1.37, -0.53], "Cl233": [-0.46, 0.07, -0.12], "Si126": [0.21, -1.68, 0.61], "O172": [1.04, -1.42, 1.94], "O208": [-1.04, -2.55, 1.04], "O194": [0.5, -1.29, -2.74], "O206": [-1.24, 2.47, -1.48], "O180": [0.03, 1.14, -3.47], "O162": [-3.3, 1.81, 0.01], "O212": [3.38, -0.31, 2.24], "Si143": [2.45, -1.55, 2.68], "Si147": [-2.47, -3.24, 0.92], "O215": [-3.46, -2.28, 0.08], "O167": [-3.88, -0.61, -1.99], "Si138": [3.64, 1.44, -2.27], "Si140": [-4.03, -2.13, -1.44], "O199": [3.2, -2.92, 2.28], "O223": [-3.51, 1.22, -3.92], "Si156": [-4.5, 0.11, -3.3], "O128": [5.31, -2.61, -1.41], "H129": [4.92, -2.95, -2.21]}}, "run_times": ["r²SCAN relaxation in our DFT code (231 atoms): 48 s on 16 vCPUs (AMD EPYC).", "r²SCAN single point with a search for lower states in our DFT code, 5 runs (231 to 233 atoms): 91 to 142 s each on 16 vCPUs (AMD EPYC, Intel Xeon).", "sketches of the reaction's routes from a model of springs: 7 s on 2 vCPUs (AMD EPYC).", "searches for saddles and their ends with a learned potential, and not DFT (233 atoms): 63 s on one shared H100.", "r²SCAN single point in our DFT code, 3 runs (233 atoms): 37 to 106 s each on 16 vCPUs (AMD EPYC, Intel Xeon, Intel Xeon 6975P-C).", "r²SCAN relaxation of a reaction's end in our DFT code, 5 runs (231 to 233 atoms): 87 to 350 s each on 16 vCPUs (AMD EPYC, Intel Xeon, Intel Xeon 6975P-C).", "r²SCAN elastic band in our DFT code (233 atoms): 2,359 s on 16 vCPUs (AMD EPYC 9755).", "HSE06 relaxation in our DFT code (231 atoms): 241 s on 16 vCPUs (AMD EPYC).", "HSE06 single point with a search for lower states in our DFT code, 5 runs (231 to 233 atoms): 30 to 36 s each on one H100.", "HSE06 relaxation of a reaction's end in our DFT code, 2 runs (233 atoms): 307 to 436 s each on 16 vCPUs (AMD EPYC, Intel Xeon).", "HSE06 elastic band in our DFT code (233 atoms): 3,724 s on 32 vCPUs (AMD EPYC).", "HSE06 relaxation of a reaction's end in our DFT code (231 atoms): 19 s on one H100.", "HISS single point with a search for lower states in our DFT code, 5 runs (231 to 233 atoms): 45 to 59 s each on one H100.", "RPBE single point with a search for lower states in our DFT code, 5 runs (231 to 233 atoms): 53 to 97 s each on 16 vCPUs (AMD EPYC, Intel Xeon, Intel Xeon 6975P-C).", "r²SCAN+rVV10 single point with a search for lower states in our DFT code, 5 runs (231 to 233 atoms): 77 to 132 s each on 16 vCPUs (AMD EPYC, Intel Xeon).", "r²SCAN displacements of hydrogen in our DFT code, 3 runs (233 atoms): 214 to 605 s each on 16 vCPUs (AMD EPYC, Intel Xeon)."]}